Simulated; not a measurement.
{"formula": "ZnTeO4", "space_group": "C2/c", "property": "lattice thermal conductivity", "of": {"temperature_K": 600}, "method": {"name": "the phonons' Boltzmann equation with three-phonon, four-phonon and isotope scattering, and wave-like tunnelling between branches, on forces from r²SCAN", "program": "The DFT code, phono3py 4.13 and FourPhonon 1.3, with our own scripts for the force constants", "known_error": "In our test of r²SCAN near 300 K on 7 crystals with such strongly damped phonons, it was typically a factor of 1.4 from the measured value, and mostly too low."}, "notes": ["The crystal is taken as perfectly ordered, and any mixing of its elements on one kind of site, as in a solid solution, would usually lower the conductivity, and greatly if their masses differ widely.", "The conductivity is a mean over directions, for the perfect lattice as it is at 0 K, whether or not that survives to this temperature.", "The force constants were fitted to the forces in 118 randomly displaced supercells, with Born charges found by perturbation theory with r²SCAN.", "The strongest bonds set the cubic forces' share, which says little of a loosely held atom.", "The carriers' medians are weighted by the heat that each mode carries, and that of the free path needn't be the product of the other two. These medians follow whichever modes still carry the heat, so more scattering can raise them.", "The carriers' speed along a direction is only its part that way, and the figures that name no direction are of the mean.", "Branches are counted from the lowest at each wavevector.", "The phonons' mesh has 810 wavevectors, and a listed mode's share of the heat is that of all its equivalent wavevectors together. The modes nearest Γ also stand for the longer waves that the mesh misses, so their shares, and those of the lowest frequencies, depend on the mesh. The four-phonon rates are sampled at random, so the lifetime and share of a mode that is scattered mostly that way can be far off.", "Tunnelling between branches is in the conductivity, and is left out of the shares of the heat and of the medians.", "An element's sites are numbered in the order in which the structure lists them.", "Wavevectors q are in the reciprocal axes of the conventional cell. After ≡ comes the shortest equivalent one.", "The values leave out spin–orbit coupling.", "The remaining notes are on the crystal's structure and ground state.", "The gap of an oxide of Zn, Cd, In or tetravalent Sn in r²SCAN is often half the real one."], "caution": "Some of these results are doubtful; see the notes after them.", "values": {"conductivity_W_per_m_K": 2.9, "conductivity_by_axis_W_per_m_K": {"a": 3.4, "b": 2.2, "c": 4.2}, "principal_conductivities_W_per_m_K": [1.8, 2.2, 4.7], "isotopically_pure_conductivity_W_per_m_K": 2.9, "conductivity_in_100_nm_grains_W_per_m_K": 2.4, "conductivity_by_axis_within_one_100_nm_grain_W_per_m_K": {"a": 2.8, "b": 1.7, "c": 3.5}, "frequency_below_which_heat_is_carried_in_100_nm_grains_cm-1": {"50%": 68, "90%": 291}, "percent_of_heat_by_the_lowest_three_branches_in_100_nm_grains": 63, "lattice_thermal_diffusivity_mm2_per_s": 1.0, "isochoric_heat_capacity_MJ_per_m3_K": 2.86, "heat_carriers": {"median_free_path_nm": 11, "median_speed_km_per_s": 3.0, "median_lifetime_ps": 3.4, "percent_of_heat_capacity_that_carries_half_the_heat": 0.9}, "heat_carriers_along_the_best_direction": {"median_speed_km_per_s": 2.7, "median_lifetime_ps": 2.9, "percent_of_heat_capacity_that_carries_half_the_heat": 0.78}, "heat_carriers_along_the_worst_direction": {"median_speed_km_per_s": 1.8, "median_lifetime_ps": 3.9, "percent_of_heat_capacity_that_carries_half_the_heat": 0.42}, "frequency_below_which_heat_is_carried_cm-1": {"50%": 54, "90%": 230}, "percent_of_heat_by_frequency_cm-1": {"0 to 100": 75, "100 to 200": 13, "200 to 300": 4, "300 to 400": 2, "400 to 500": 1, "500 to 600": 2, "over 600": 4}, "percent_of_heat_by_branch": {"1": 18, "2": 36, "3": 16, "4": 5, "5": 6, "6": 2, "7 to 36": 17}, "modes_that_carry_the_most_heat": [{"branch": 2, "at": "q = (1/9, 0, 0)", "equivalent_wavevectors": 2, "frequency_cm-1": 14, "speed_km_per_s": 4.0, "lifetime_ps": 39, "percent_of_heat": 3.1}, {"branch": 2, "at": "q = (0, 1/5, 0)", "equivalent_wavevectors": 2, "frequency_cm-1": 23, "speed_km_per_s": 3.9, "lifetime_ps": 47, "percent_of_heat": 2.9}, {"branch": 2, "at": "q = (1/9, 1/5, 0)", "equivalent_wavevectors": 4, "frequency_cm-1": 24, "speed_km_per_s": 2.7, "lifetime_ps": 38, "percent_of_heat": 2.1}, {"branch": 2, "at": "q = (0, 1/5, 1/9)", "equivalent_wavevectors": 4, "frequency_cm-1": 24, "speed_km_per_s": 3.4, "lifetime_ps": 22, "percent_of_heat": 2.1}, {"branch": 2, "at": "q = (1/9, 1/5, −1/9)", "equivalent_wavevectors": 4, "frequency_cm-1": 28, "speed_km_per_s": 3.4, "lifetime_ps": 21, "percent_of_heat": 2.1}, {"branch": 1, "at": "q = (0, 0, 1/9)", "equivalent_wavevectors": 2, "frequency_cm-1": 21, "speed_km_per_s": 3.4, "lifetime_ps": 33, "percent_of_heat": 2.0}, {"branch": 3, "at": "q = (0, 1/5, 0)", "equivalent_wavevectors": 2, "frequency_cm-1": 28, "speed_km_per_s": 4.8, "lifetime_ps": 21, "percent_of_heat": 2.0}, {"branch": 1, "at": "q = (1/9, 1/5, 0)", "equivalent_wavevectors": 4, "frequency_cm-1": 17, "speed_km_per_s": 3.4, "lifetime_ps": 22, "percent_of_heat": 2.0}], "heat_capacity_weighted_anharmonic_linewidth_percent_of_frequency": 5.2, "cubic_forces_at_classical_thermal_displacements_percent_of_harmonic": 19, "four_phonon_percent_of_heat_carrying_phonons_scattering": 25, "tunnelling_percent_of_conductivity": 16}, "structure": {"cell": {"a": 6.039, "b": 11.619, "c": 5.019, "beta": 115.07}, "sites": [["Zn", "4e", 0, 0.2476, 0.25], ["Te", "4e", 0, 0.9275, 0.25], ["O", "8f", 0.182, 0.1874, 0.669], ["O", "8f", 0.1953, 0.0515, 0.1674]], "relaxed_in": "r²SCAN", "starting_structure": "a calculated one from the Alexandria database"}, "ground_state": {"method": "r²SCAN", "program": "dft", "energy_above_hull_meV_per_atom": 86, "magnetic_order": "none"}, "notes_on_the_results": {"notes": ["The direction of the lowest principal value lies 24° from the normal to b and c.", "The conductivity would be 34% higher without four-phonon scattering, and 1% lower in the relaxation-time approximation.", "Our own correction for the longest sound waves, which phono3py's mesh samples poorly, gives 11% of the conductivity.", "The grains' walls are taken to scatter every phonon. The conductivity in grains includes 0.45 W/(m K) of tunnelling, which was calculated again with the walls' scattering added to the modes' widths. The values by axis within one grain include tunnelling.", "Tunnelling isn't calculated again for the mean values without four-phonon scattering and with one isotope of each element, but is held at 0.45 W/(m K).", "By the fitted force constants, the lowest optical mode at Γ is 75 cm⁻¹, with 54% of its kinetic energy on Zn, 23% on O (15% on O1) and 23% on Te; and the lowest mode of the waves that double the cell, at the zone-boundary point q = (1, 0, 0) ≡ (0, 1, 0), is 29 cm⁻¹, with 41% of its kinetic energy on Zn, 38% on O (29% on O1) and 21% on Te. Under 40 cm⁻¹ the fit can be off by tens of cm⁻¹, and can hide a weak instability. A mode can be low because its atoms are heavy, so these shares needn't show which atom is held most loosely.", "At 600 K its phonons are strongly damped. Heat then also shifts their frequencies, which is left out, and can change the value by a third or more.", "A separate calculation of its harmonic spectrum, by frozen waves, found no imaginary mode at its own wavevectors.", "The remaining notes are on the crystal's structure and ground state.", "The crystal lies 86 meV per atom above another structure of this formula, one built by analogy with a form of CuTeO₄, in space group Pbcn."]}, "run_times": {"this_property": ["Drawing of randomly displaced supercells: 2 s on 4 vCPUs (AMD EPYC).", "r²SCAN single point, 92 runs: from 6 s (36 atoms, 4 k-points) to 22 s (48 atoms, 2×2×2 k-mesh) on 4 vCPUs (AMD EPYC), summing to 18 min.", "r²SCAN single point, 30 runs (60 atoms): from 5 s (6 k-points) to 13 s (2×2×2 k-mesh) on 16 vCPUs, summing to 3.8 min.", "r²SCAN DFPT permittivity and Born charges with their ground state (12 atoms, 96 k-points, further k-points of its own for the field's response): 47 s on 16 vCPUs (Intel Xeon).", "phono3py and FourPhonon, phonon Boltzmann transport with three-phonon scattering and randomly sampled four-phonon processes, after a fit of force constants to given forces (12 atoms, 810 three-phonon q-points): 6.8 min on 16 vCPUs (AMD EPYC).", "Together these used 4.2 vCPU-hours."]}}